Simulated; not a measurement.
{"material": "amorphous Si₆₈N₂₅H₇ at 2.479 g/cm³", "family": "covalent amorphous films", "design": {"base": "Si", "second": "N", "second_percent": 25, "third": "H", "third_percent": 7, "fourth": null, "fourth_percent": 0, "packing": 98}, "nominal_atomic_percent": {"H": 7.0, "N": 25.0, "Si": 68.0}, "method": "One cell of this glass, which learned potentials quenched from the melt and DFT then relaxed. One cell's values scatter about the glass's. Springs hindered gas molecules from forming while it was hot, and where there is Si they also hinder any O from bonding to C or H. The density is an input. So fast a quench leaves far more dangling bonds than a real film has, and the composition may really crystallise or unmix. VASP then calculated the cells in r²SCAN+rVV10 at one k-point, without spin. A cell counts as relaxed if no force is over 0.15 eV/Å. A learned potential proposes how the ions follow a strain or a field, and directions in which it slides are pinned. That can leave one cell's modulus a fifth too high. The moduli are Voigt's averages, an upper bound. Neighbours are counted within 0.4 Å of the sum of their covalent radii but not across four-membered rings, and their means are over the atoms other than hydrogen. The mean bond length averages each kind of bond's median, and leaves out bonds to hydrogen. The formation energy is from the elements' crystals and molecules, whose runs had their own cutoff and k-meshes, with no correction. The electrons' responses are plain r²SCAN's. The spectrum is of independent electrons on a finer mesh, with the empty bands raised by HSE06's shift. The index is at 633 nm, from ε∞ in a finite field, with that spectrum's dispersion. A defect's absorption can pull a cell's index below √ε∞.", "check_against_measurements": {"summary": "Against measurements on deposited films, at their measured densities, this method's mean error, and its root-mean-square error in a change, were: Young's modulus 15% high and 31% (9 cases, and 4 with no value); index 31% high and 76% (10 cases, and 7 with no value); dielectric constant κ 4% low and 23% (13 cases, and 1 with no value). Over amorphous materials of all sorts, they were 1% high and 2% for 50 bond lengths, and 1% high and 13% for 53 coordination numbers. The index did no better than predicting no change. No formation energy or thermal conductivity was compared.", "properties": {"Young's modulus": {"bar": "missed, with an error in a change of 31%, against a bar of 22% and 143% for predicting no change", "least_change_taken_as_resolved": "37%"}, "dielectric constant κ": {"bar": "missed, with an error in a change of 23%, against a bar of 15% and 40% for predicting no change", "least_change_taken_as_resolved": "27%"}, "mean bond length": {"bar": "missed, with an error in a change of 2.7% among films, against a bar of 2% and 22% for predicting no change", "least_change_taken_as_resolved": "4%"}, "mean coordination number": {"bar": "missed, with an error in a change of 13% (15% among films), against a bar of 10% and 69% for predicting no change", "least_change_taken_as_resolved": "17%"}}, "failed": {"refractive index": "an error in a change of 76%, against a bar of 3.5% and 18% for predicting no change"}}, "atoms_in_the_cell": {"H": 8, "N": 26, "Si": 72}, "density_g_per_cm3": 2.479, "youngs_modulus_gpa": 148.972, "mean_coordination": 3.735, "mean_bond_length_angstrom": 2.097, "formation_energy_ev_per_atom": -0.287, "pressure_gpa": 0.186, "bulk_modulus_gpa": 94.879, "shear_modulus_gpa": 60.151, "hse06_gap_between_levels_at_gamma_ev": 0.999, "failures": ["It gave no response to a field. Its ε∞ was very uneven or far too large, as a level in the gap can make it, and is left out."], "structure_from_the_learned_potential": {"cubic_cell_side_angstrom": 11.705, "positions_angstrom": {"H": [[7.018, 6.37, 8.333], [2.643, 4.926, 6.219], [9.932, 5.677, 1.8], [9.754, 3.639, 8.437], [8.626, 5.258, 0.492], [7.234, 4.989, 2.628], [5.665, 7.965, 6.748], [6.167, 5.0, 4.41]], "N": [[0.571, 7.306, 7.225], [7.67, 6.665, 5.649], [0.545, 7.132, 10.142], [0.661, 7.487, 1.424], [9.773, 5.804, 9.938], [7.783, 8.898, 4.078], [5.364, 7.51, 4.23], [7.92, 9.188, 7.065], [9.846, 5.921, 7.125], [3.031, 7.447, 5.758], [10.056, 6.083, 4.345], [0.712, 7.657, 4.341], [10.08, 8.285, 8.689], [8.595, 10.152, 1.549], [2.905, 6.373, 8.377], [10.218, 8.452, 2.866], [9.598, 10.915, 4.143], [0.339, 4.877, 8.558], [0.519, 5.173, 2.898], [10.028, 8.304, 5.76], [1.603, 9.71, 6.314], [2.999, 6.622, 3.044], [5.098, 5.827, 6.551], [6.827, 3.871, 7.654], [10.036, 8.246, 11.632], [8.669, 3.934, 5.319]], "Si": [[10.701, 7.653, 4.304], [9.038, 5.584, 5.634], [2.656, 5.065, 0.461], [2.724, 0.46, 8.623], [9.343, 4.58, 11.102], [3.414, 6.087, 6.722], [5.98, 5.372, 7.974], [10.03, 0.22, 8.446], [6.644, 0.341, 8.23], [1.445, 1.438, 6.188], [4.001, 5.324, 2.339], [6.075, 6.242, 5.18], [9.017, 9.643, 8.372], [8.46, 1.054, 6.908], [1.023, 4.027, 1.666], [9.66, 3.181, 3.984], [8.44, 9.008, 0.185], [0.466, 1.384, 8.38], [6.262, 5.399, 1.574], [0.05, 1.948, 4.298], [5.274, 2.292, 5.277], [4.16, 5.76, 9.505], [10.309, 4.997, 8.47], [7.439, 3.069, 6.226], [3.406, 10.046, 9.602], [1.271, 6.736, 2.924], [2.544, 1.019, 0.733], [1.436, 8.024, 5.91], [2.338, 10.487, 1.345], [3.043, 10.015, 3.511], [9.024, 9.648, 3.141], [2.912, 10.191, 7.362], [0.796, 3.503, 9.542], [6.216, 9.113, 7.458], [3.658, 7.772, 4.178], [6.477, 2.601, 8.808], [10.559, 7.5, 7.209], [11.265, 3.291, 11.656], [6.309, 8.559, 3.199], [3.008, 3.869, 10.274], [1.504, 10.972, 5.098], [6.675, 7.587, 0.987], [5.824, 0.11, 1.085], [5.952, 2.158, 2.307], [4.605, 1.664, 11.54], [8.162, 0.119, 1.164], [5.083, 10.967, 6.775], [3.533, 2.329, 6.916], [3.023, 8.842, 11.524], [8.312, 0.256, 4.748], [5.632, 9.297, 9.657], [8.186, 1.731, 2.939], [8.999, 0.698, 10.685], [4.235, 2.216, 9.264], [5.938, 0.056, 4.787], [10.5, 7.403, 10.17], [7.625, 10.42, 10.08], [5.194, 10.598, 2.955], [1.506, 7.122, 11.618], [11.051, 8.602, 1.343], [4.952, 7.588, 11.066], [10.496, 5.093, 3.029], [1.294, 0.065, 10.601], [4.072, 3.132, 3.393], [7.88, 2.8, 10.63], [1.925, 2.205, 2.736], [6.16, 3.369, 0.368], [11.115, 0.906, 0.01], [11.255, 11.424, 3.808], [8.273, 8.308, 5.638], [1.176, 6.423, 8.615], [0.019, 10.872, 1.534]]}}, "structure_relaxed_by_dft": {"cubic_cell_side_angstrom": 11.705, "positions_angstrom": {"H": [[7.054, 6.356, 8.335], [2.655, 4.909, 6.185], [9.932, 5.734, 1.792], [9.739, 3.62, 8.437], [8.626, 5.37, 0.493], [7.293, 4.912, 2.622], [5.713, 8.033, 6.471], [6.179, 4.966, 4.417]], "N": [[0.581, 7.298, 7.219], [7.686, 6.657, 5.621], [0.547, 7.131, 10.14], [0.668, 7.515, 1.415], [9.763, 5.828, 9.924], [7.791, 8.891, 4.057], [5.372, 7.478, 4.184], [7.932, 9.17, 7.057], [9.855, 5.922, 7.114], [3.039, 7.445, 5.749], [10.059, 6.097, 4.339], [0.717, 7.667, 4.335], [10.088, 8.285, 8.678], [8.586, 10.155, 1.541], [2.909, 6.358, 8.366], [10.223, 8.463, 2.852], [9.604, 10.913, 4.144], [0.325, 4.881, 8.563], [0.509, 5.2, 2.905], [10.04, 8.312, 5.752], [1.577, 9.717, 6.295], [3.004, 6.634, 3.035], [5.112, 5.845, 6.556], [6.814, 3.86, 7.664], [10.026, 8.272, 11.623], [8.684, 3.92, 5.316]], "Si": [[10.706, 7.668, 4.296], [9.053, 5.582, 5.624], [2.678, 5.11, 0.458], [2.713, 0.382, 8.81], [9.355, 4.644, 11.138], [3.418, 6.078, 6.704], [5.993, 5.378, 7.979], [9.985, 0.222, 8.495], [6.616, 0.31, 8.338], [1.441, 1.418, 6.221], [4.018, 5.343, 2.33], [6.088, 6.23, 5.168], [9.005, 9.634, 8.388], [8.404, 1.024, 6.959], [1.064, 4.071, 1.684], [9.642, 3.192, 3.945], [8.418, 9.004, 0.195], [0.438, 1.371, 8.442], [6.299, 5.374, 1.596], [0.064, 1.981, 4.306], [5.288, 2.254, 5.29], [4.156, 5.737, 9.501], [10.289, 4.993, 8.463], [7.439, 3.061, 6.232], [3.531, 9.917, 9.509], [1.273, 6.753, 2.916], [2.548, 1.007, 0.763], [1.441, 8.021, 5.905], [2.332, 10.492, 1.366], [3.073, 10.015, 3.522], [9.029, 9.653, 3.131], [2.848, 10.251, 7.365], [0.772, 3.514, 9.57], [6.218, 9.058, 7.369], [3.669, 7.785, 4.169], [6.476, 2.621, 8.871], [10.567, 7.506, 7.196], [11.282, 3.368, 0.011], [6.318, 8.542, 3.168], [2.99, 3.883, 10.289], [1.497, 10.963, 5.058], [6.681, 7.556, 0.978], [5.782, 0.08, 1.074], [5.922, 2.149, 2.264], [4.591, 1.644, 11.534], [8.118, 0.101, 1.125], [5.073, 10.951, 6.844], [3.522, 2.43, 6.931], [3.014, 8.901, 11.484], [8.321, 0.243, 4.78], [5.665, 9.011, 9.558], [8.141, 1.712, 2.957], [9.052, 0.768, 10.721], [4.223, 2.233, 9.27], [5.957, 0.004, 4.851], [10.501, 7.418, 10.163], [7.505, 10.332, 10.052], [5.212, 10.594, 2.981], [1.519, 7.157, 11.612], [11.058, 8.637, 1.334], [4.894, 7.493, 11.122], [10.482, 5.119, 3.012], [1.215, 0.024, 10.685], [4.079, 3.146, 3.409], [7.919, 2.844, 10.657], [1.947, 2.219, 2.738], [6.121, 3.395, 0.335], [11.122, 1.017, 0.051], [11.254, 11.459, 3.783], [8.285, 8.309, 5.623], [1.179, 6.418, 8.613], [0.012, 10.897, 1.52]]}}, "run_times": ["melt and quenches on learned NEPs in LAMMPS, and an anneal on PET-MAD-S 1.6, 6 runs (106 to 107 atoms): 5,293 to 6,937 s each on 4 vCPUs (AMD EPYC).", "r²SCAN+rVV10 relaxation in VASP, 6 runs (106 to 107 atoms): 429 to 1,728 s each on 16 vCPUs (AMD EPYC, Intel Xeon).", "r²SCAN response to a field in VASP, 4 runs (106 to 107 atoms): 1,266 to 2,495 s each on 16 vCPUs (AMD EPYC, Intel Xeon).", "r²SCAN+rVV10 force constants in VASP, 4 runs (106 to 107 atoms): 519 to 726 s each on 16 vCPUs (AMD EPYC, Intel Xeon).", "r²SCAN+rVV10 elastic constants in VASP, 6 runs (106 to 107 atoms): 1,102 to 1,652 s each on 16 vCPUs (AMD EPYC, Intel Xeon).", "HSE06 levels in VASP, 4 runs (106 to 107 atoms): 129 to 145 s each on 16 vCPUs (AMD EPYC).", "r²SCAN optical spectrum in VASP, 4 runs (106 to 107 atoms): 327 to 872 s each on 16 vCPUs (AMD EPYC, Intel Xeon)."]}